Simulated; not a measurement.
{"material": "amorphous Al₀.₈Si₀.₂N₁.₀₇ on monolayer WSe₂", "family": "amorphous insulators on monolayer channels", "design": {"channel": "WSe2", "host": "Al", "guest": "Si", "share": 0.2, "nitrogen": 1}, "what": "one periodic stack of amorphous Al₀.₈Si₀.₂N₁.₀₇ and monolayer WSe₂, with two interfaces", "formula": "Al64W12H8N88Se24Si16", "method": "A stack is periodic, with one perfect trigonal prismatic sheet of 12 formula units between the two faces of a film of the insulator. The film was melted and quenched alone by the learned potential PET-MAD, with every mass set to 25 u, and four hydrogens on each face, which extra anions balance (two H₂O in an oxide). Restraints kept it within 21 Å, the anions apart, and each hydrogen on an anion near its face. That potential, with D3's dispersion, laid the sheet on the film and set the stack's height. Then r²SCAN+rVV10 relaxed its atoms for up to about eight steps at Γ, and r²SCAN at one other k-point lined up the sheet and the film's middle by the potentials at their atoms. The insulator's edges are medians over 6 cells of the glass alone, which PET-MAD quenched and r²SCAN relaxed. They are from PBE0 with 1/ε∞ of exact exchange, in one snapshot of PET-MAD's zero-point and 300 K vibrations. The sheet is cut from the 2H crystal, as r²SCAN+rVV10 relaxes that. Its edges are the free sheet's in HSE06, each moved as spin–orbit coupling moves r²SCAN's. The code is our DFT code, but for the crystal, the spin–orbit shifts and the glass's ε∞, which are VASP's.", "check_against_measurements": {"summary": "This method failed its check, against 20 barriers for holes by photoemission on MoS₂ and WS₂ of one or more layers. A change of insulator was 1.31 eV off (root mean square), where 0.5 was allowed and predicting no change gives 1.28. The values were 1.0 eV off, and the worst, one each of TiO₂ and ZnO, 2.5 eV. Three changes of channel on silica were 0.95 eV off, against 0.57. Six conduction edges by internal photoemission were from 0.4 eV too low to 1.4 eV too high. These figures are from before hydrogen was tethered to the anions in the melt. The channel's gap, which the barrier for electrons subtracts, is unchecked, as are the density, the permittivity and the bonds.", "properties": {}}, "caveats": ["The barriers rest on the dipoles of the film's faces, which the potential and the assumed amount of hydrogen set, and the standard errors leave that out. The potential feels no long-range field, and nothing keeps a film unpolarised. So a stack's barriers are for the film's middle, between faces whose own can differ by 2 eV. An insulator that is grown on a sheet may meet it quite differently, and its screening of the sheet's gap isn't included.", "A stack has a gap if r²SCAN gives it over 0.3 eV at its one k-point. The others are averaged in, and the mean is unsound if they are the majority.", "By our own rule, a cell is partly crystallised if its cations' strongest Bragg peak is over half a perfect crystal's. Glassy ones have 0.15 to 0.4 of it, and some lie between.", "The hybrid's gaps of these glasses can miss those of real films by about 2 eV either way. Silica's is 9.9 eV against a measured 8.9 (Afanas'ev and Stesmans, 2000).", "The quick quench leaves defects in some films, such as molecules of water, or silicon with under four anions."], "this_stack": {"electron_barrier_ev": 1.448, "hole_barrier_ev": 0.973, "r2scan_gap_at_one_k_point_ev": 1.596}, "mean_of_all_stacks": {"electron_barrier_ev": 1.267, "hole_barrier_ev": 1.153, "percent_with_a_gap": 100.0}, "partly_crystallised": false, "strongest_bragg_peak_of_the_cations": 0.251, "closest_pair_across_without_hydrogen": {"atoms": "Se–N", "angstrom": 2.97}, "hydrogens_on_no_anion": 0, "oxygens_with_two_or_more_hydrogens": 0, "silicons_with_under_four_anions": 2, "quench_ps": 14.4, "structure_from_learned_potential": {"lattice_angstrom": [[11.424, 0.0, 0.0], [-5.712, 9.894, 0.0], [0.0, 0.0, 25.943]], "sites_fractional": [["W", 0.1197, 0.6351, 0.0688], ["Se", 0.7877, 0.3013, 0.0056], ["Se", 0.786, 0.2984, 0.1332], ["W", 0.286, 0.9672, 0.0688], ["Se", 0.9513, 0.6348, 0.0065], ["Se", 0.9542, 0.6341, 0.1343], ["W", 0.12, 0.1339, 0.0694], ["Se", 0.7878, 0.8005, 0.0063], ["Se", 0.7837, 0.8001, 0.1336], ["W", 0.2863, 0.4658, 0.0667], ["Se", 0.9538, 0.1338, 0.0048], ["Se", 0.953, 0.1342, 0.1336], ["W", 0.4512, 0.7985, 0.0664], ["Se", 0.1184, 0.4677, 0.0041], ["Se", 0.1219, 0.4683, 0.1318], ["W", 0.4535, 0.2998, 0.0687], ["Se", 0.1182, 0.9668, 0.0055], ["Se", 0.1213, 0.9687, 0.134], ["W", 0.619, 0.6322, 0.0682], ["Se", 0.2863, 0.2976, 0.0039], ["Se", 0.2874, 0.3017, 0.1326], ["W", 0.7863, 0.9677, 0.069], ["Se", 0.454, 0.6325, 0.0022], ["Se", 0.451, 0.6315, 0.1298], ["W", 0.619, 0.1327, 0.0684], ["Se", 0.2829, 0.8008, 0.0037], ["Se", 0.2882, 0.8006, 0.1324], ["W", 0.7865, 0.4672, 0.07], ["Se", 0.453, 0.1331, 0.0043], ["Se", 0.4535, 0.1332, 0.1331], ["W", 0.9538, 0.8014, 0.0707], ["Se", 0.6213, 0.4663, 0.0046], ["Se", 0.6185, 0.4667, 0.1334], ["W", 0.9538, 0.3003, 0.069], ["Se", 0.6209, 0.9673, 0.0036], ["Se", 0.6153, 0.9631, 0.1309], ["N", 0.0078, 0.0061, 0.7342], ["N", 0.0519, 0.602, 0.2972], ["N", 0.7796, 0.086, 0.7024], ["Si", 0.5652, 0.8243, 0.5626], ["Al", 0.9314, 0.4707, 0.8578], ["N", 0.2188, 0.8442, 0.7816], ["N", 0.4587, 0.5916, 0.3495], ["Al", 0.4044, 0.7112, 0.6629], ["Al", 0.6889, 0.859, 0.4623], ["N", 0.4296, 0.2483, 0.5154], ["N", 0.1659, 0.2363, 0.5313], ["Al", 0.0444, 0.0277, 0.6642], ["N", 0.1814, 0.017, 0.5462], ["Al", 0.5803, 0.0828, 0.5842], ["N", 0.8415, 0.6429, 0.3596], ["N", 0.8775, 0.0024, 0.5022], ["Al", 0.2199, 0.1127, 0.3805], ["Al", 0.8609, 0.2711, 0.3604], ["Si", 0.1758, 0.7527, 0.8853], ["Al", 0.1427, 0.3224, 0.3878], ["Si", 0.2565, 0.9738, 0.827], ["Al", 0.7158, 0.9381, 0.6595], ["Al", 0.1515, 0.7808, 0.6641], ["N", 0.4128, 0.0017, 0.6062], ["N", 0.5803, 0.3755, 0.3565], ["Al", 0.5705, 0.3525, 0.2794], ["N", 0.9159, 0.2229, 0.5938], ["N", 0.3503, 0.0716, 0.3622], ["Al", 0.2868, 0.1973, 0.5705], ["Al", 0.1154, 0.7656, 0.4709], ["Al", 0.4211, 0.5587, 0.2707], ["Al", 0.3252, 0.5672, 0.3961], ["Al", 0.1079, 0.3629, 0.822], ["N", 0.1514, 0.7453, 0.5938], ["Si", 0.6037, 0.9773, 0.3738], ["N", 0.2383, 0.0984, 0.8014], ["N", 0.6954, 0.0117, 0.8662], ["Al", 0.0331, 0.6951, 0.7717], ["Al", 0.4405, 0.417, 0.3475], ["Al", 0.8473, 0.0414, 0.5742], ["N", 0.0378, 0.9681, 0.3589], ["N", 0.4474, 0.4081, 0.2717], ["N", 0.4265, 0.5124, 0.5267], ["Al", 0.3148, 0.0591, 0.4949], ["Al", 0.9064, 0.1611, 0.4652], ["N", 0.9052, 0.7501, 0.5654], ["N", 0.4069, 0.7377, 0.5913], ["Al", 0.9606, 0.7796, 0.8678], ["N", 0.9076, 0.7234, 0.8004], ["N", 0.1593, 0.8932, 0.8794], ["N", 0.4291, 0.0623, 0.7202], ["Al", 0.9962, 0.8058, 0.393], ["N", 0.0081, 0.6539, 0.6998], ["N", 0.2534, 0.2777, 0.3499], ["Al", 0.8346, 0.3133, 0.5654], ["N", 0.9808, 0.5924, 0.5022], ["N", 0.2242, 0.4291, 0.2571], ["N", 0.5201, 0.1712, 0.2786], ["N", 0.6992, 0.3808, 0.4602], ["N", 0.9663, 0.3744, 0.7012], ["N", 0.9982, 0.8197, 0.271], ["Al", 0.8798, 0.4254, 0.4619], ["Al", 0.7855, 0.7589, 0.6124], ["Al", 0.9537, 0.2355, 0.664], ["Si", 0.7232, 0.8787, 0.8505], ["N", 0.2666, 0.4099, 0.4398], ["Si", 0.5679, 0.6078, 0.6832], ["N", 0.1081, 0.2185, 0.6591], ["N", 0.6764, 0.5052, 0.5427], ["Si", 0.1108, 0.7664, 0.282], ["Al", 0.0851, 0.5883, 0.3748], ["Al", 0.3097, 0.3045, 0.4811], ["N", 0.6636, 0.9784, 0.5943], ["Al", 0.2872, 0.5271, 0.4929], ["N", 0.9192, 0.3126, 0.2924], ["N", 0.978, 0.3354, 0.8714], ["N", 0.5517, 0.7543, 0.839], ["N", 0.2085, 0.1011, 0.2634], ["N", 0.5498, 0.5652, 0.7481], ["Si", 0.4091, 0.8312, 0.4637], ["Al", 0.0665, 0.3135, 0.5499], ["N", 0.6576, 0.2416, 0.5534], ["Al", 0.61, 0.0743, 0.2832], ["N", 0.5785, 0.7699, 0.6885], ["N", 0.4557, 0.9142, 0.4065], ["Al", 0.8305, 0.7356, 0.3033], ["N", 0.2917, 0.2812, 0.7363], ["N", 0.7343, 0.2248, 0.7847], ["Si", 0.3555, 0.8836, 0.7428], ["Al", 0.6258, 0.0812, 0.7384], ["Al", 0.8837, 0.0691, 0.7558], ["Al", 0.6491, 0.4765, 0.7551], ["Al", 0.905, 0.0261, 0.3598], ["N", 0.3038, 0.8792, 0.4974], ["N", 0.3222, 0.7546, 0.8737], ["N", 0.0124, 0.8536, 0.4623], ["N", 0.4782, 0.7114, 0.232], ["N", 0.6944, 0.7025, 0.473], ["N", 0.7129, 0.049, 0.2359], ["N", 0.9521, 0.064, 0.2891], ["N", 0.5531, 0.8659, 0.4992], ["N", 0.8442, 0.8525, 0.8823], ["N", 0.5078, 0.9062, 0.7678], ["N", 0.1486, 0.9422, 0.6531], ["Al", 0.0906, 0.8696, 0.5854], ["Al", 0.3548, 0.5465, 0.5857], ["Al", 0.2577, 0.2801, 0.277], ["N", 0.7562, 0.4556, 0.26], ["N", 0.7218, 0.626, 0.6627], ["N", 0.1607, 0.4846, 0.3605], ["N", 0.6417, 0.7305, 0.5719], ["Al", 0.8644, 0.8021, 0.5005], ["Si", 0.6065, 0.3368, 0.5177], ["Al", 0.3344, 0.0573, 0.2868], ["N", 0.5196, 0.3356, 0.7946], ["Al", 0.874, 0.513, 0.3198], ["N", 0.9249, 0.31, 0.4984], ["N", 0.7391, 0.3292, 0.8735], ["Al", 0.3771, 0.6362, 0.8536], ["N", 0.2708, 0.8731, 0.2926], ["N", 0.4444, 0.056, 0.8451], ["Al", 0.3868, 0.1864, 0.7571], ["Si", 0.1396, 0.1452, 0.7677], ["N", 0.5582, 0.9016, 0.3149], ["N", 0.9915, 0.5019, 0.7871], ["N", 0.0357, 0.2023, 0.7901], ["Al", 0.3439, 0.0706, 0.6524], ["Al", 0.3071, 0.8919, 0.3667], ["Al", 0.5842, 0.7827, 0.7647], ["N", 0.2282, 0.128, 0.4494], ["N", 0.9547, 0.1898, 0.3965], ["N", 0.7513, 0.4252, 0.7201], ["N", 0.8959, 0.445, 0.3863], ["N", 0.1806, 0.4972, 0.5561], ["Al", 0.0954, 0.4537, 0.2929], ["Si", 0.2791, 0.3109, 0.6702], ["N", 0.3525, 0.2354, 0.6367], ["N", 0.3137, 0.6642, 0.4506], ["Si", 0.8521, 0.5804, 0.5498], ["Al", 0.324, 0.8446, 0.5711], ["Al", 0.4011, 0.4249, 0.7834], ["Al", 0.5971, 0.2462, 0.8264], ["Si", 0.8524, 0.3714, 0.7471], ["Al", 0.8928, 0.8481, 0.7667], ["Si", 0.6012, 0.6034, 0.5255], ["N", 0.673, 0.1483, 0.3606], ["Al", 0.085, 0.0504, 0.4954], ["Al", 0.7219, 0.4796, 0.4013], ["Al", 0.6339, 0.8658, 0.254], ["Al", 0.5049, 0.9122, 0.8442], ["N", 0.767, 0.8946, 0.7837], ["Al", 0.0862, 0.5483, 0.7171], ["N", 0.706, 0.7739, 0.289], ["Al", 0.6022, 0.7671, 0.343], ["Al", 0.0727, 0.5778, 0.5648], ["N", 0.7149, 0.917, 0.3937], ["Al", 0.8798, 0.1552, 0.2595], ["N", 0.0099, 0.6368, 0.8874], ["Al", 0.5329, 0.1932, 0.3591], ["N", 0.8913, 0.4922, 0.5959], ["N", 0.2812, 0.7404, 0.6989], ["N", 0.3868, 0.5112, 0.6555], ["Si", 0.0536, 0.9944, 0.2886], ["N", 0.2927, 0.4711, 0.8233], ["Al", 0.8369, 0.5439, 0.6667], ["N", 0.8728, 0.944, 0.6294], ["Al", 0.7932, 0.1948, 0.8545], ["N", 0.138, 0.7604, 0.3977], ["H", 0.4001, 0.7266, 0.223], ["H", 0.7793, 0.53, 0.2335], ["H", 0.7833, 0.3925, 0.2422], ["H", 0.2137, 0.4303, 0.218], ["H", 0.8606, 0.8951, 0.918], ["H", 1.0, 0.3248, 0.9086], ["H", 0.4358, 0.0704, 0.8839], ["H", 0.7211, 0.3425, 0.911]]}, "structure_after_r2scan": {"lattice_angstrom": [[11.424, 0.0, 0.0], [-5.712, 9.894, 0.0], [0.0, 0.0, 25.943]], "sites_fractional": [["W", 0.0376, 0.5714, 0.0671], ["Se", 0.7038, 0.236, 0.0038], ["Se", 0.7044, 0.2363, 0.1326], ["W", 0.2048, 0.9046, 0.0673], ["Se", 0.8695, 0.5702, 0.0033], ["Se", 0.8723, 0.5721, 0.1316], ["W", 0.0389, 0.0702, 0.0668], ["Se", 0.7033, 0.737, 0.0034], ["Se", 0.7036, 0.7365, 0.1325], ["W", 0.2044, 0.4028, 0.066], ["Se", 0.8708, 0.0703, 0.0032], ["Se", 0.8738, 0.0705, 0.1316], ["W", 0.3718, 0.7369, 0.0667], ["Se", 0.0362, 0.4037, 0.0035], ["Se", 0.0388, 0.4042, 0.1315], ["W", 0.3714, 0.237, 0.0673], ["Se", 0.0377, 0.9027, 0.0028], ["Se", 0.0383, 0.9045, 0.132], ["W", 0.5376, 0.5702, 0.0675], ["Se", 0.2052, 0.2361, 0.0019], ["Se", 0.2046, 0.2374, 0.1313], ["W", 0.7042, 0.9037, 0.068], ["Se", 0.3722, 0.5705, 0.0018], ["Se", 0.3696, 0.5686, 0.1305], ["W", 0.5375, 0.07, 0.0678], ["Se", 0.2049, 0.7383, 0.003], ["Se", 0.2052, 0.7375, 0.1316], ["W", 0.7044, 0.4035, 0.0679], ["Se", 0.372, 0.0709, 0.0028], ["Se", 0.3707, 0.0704, 0.1321], ["W", 0.8707, 0.7379, 0.0675], ["Se", 0.5387, 0.4038, 0.0031], ["Se", 0.5374, 0.4034, 0.1321], ["W", 0.8705, 0.2362, 0.0679], ["Se", 0.5389, 0.9044, 0.0027], ["Se", 0.5365, 0.903, 0.1317], ["N", 0.027, 0.0216, 0.7349], ["N", 0.0635, 0.606, 0.2938], ["N", 0.7997, 0.1036, 0.7037], ["Si", 0.5836, 0.8404, 0.564], ["Al", 0.9507, 0.4893, 0.8583], ["N", 0.2385, 0.8607, 0.7834], ["N", 0.4717, 0.5998, 0.3476], ["Al", 0.4225, 0.7258, 0.6641], ["Al", 0.7058, 0.8757, 0.4633], ["N", 0.4469, 0.2623, 0.5144], ["N", 0.1804, 0.2489, 0.5301], ["Al", 0.0634, 0.0438, 0.6647], ["N", 0.2004, 0.0321, 0.5469], ["Al", 0.6, 0.0992, 0.5842], ["N", 0.8503, 0.6632, 0.3672], ["N", 0.8958, 0.0175, 0.5028], ["Al", 0.2346, 0.1231, 0.3801], ["Al", 0.8725, 0.2747, 0.3637], ["Si", 0.194, 0.7676, 0.8882], ["Al", 0.161, 0.3359, 0.3876], ["Si", 0.2767, 0.9897, 0.829], ["Al", 0.7353, 0.9552, 0.6608], ["Al", 0.1701, 0.7974, 0.6647], ["N", 0.4326, 0.0177, 0.6061], ["N", 0.5957, 0.382, 0.3537], ["Al", 0.579, 0.3551, 0.2783], ["N", 0.9349, 0.2398, 0.5948], ["N", 0.3629, 0.0793, 0.361], ["Al", 0.3041, 0.2135, 0.5697], ["Al", 0.131, 0.7773, 0.4708], ["Al", 0.4371, 0.5653, 0.2687], ["Al", 0.3412, 0.581, 0.3956], ["Al", 0.1329, 0.3706, 0.827], ["N", 0.1694, 0.7604, 0.5946], ["Si", 0.6155, 0.9829, 0.3726], ["N", 0.2586, 0.1135, 0.8024], ["N", 0.714, 0.0292, 0.8682], ["Al", 0.0509, 0.7134, 0.7726], ["Al", 0.4562, 0.4265, 0.3469], ["Al", 0.8663, 0.0575, 0.575], ["N", 0.052, 0.9797, 0.3593], ["N", 0.4593, 0.4134, 0.271], ["N", 0.4443, 0.5273, 0.528], ["Al", 0.3317, 0.072, 0.4951], ["Al", 0.9321, 0.1785, 0.4671], ["N", 0.9226, 0.7646, 0.5661], ["N", 0.4253, 0.754, 0.5925], ["Al", 0.9809, 0.7966, 0.8702], ["N", 0.9281, 0.7429, 0.803], ["N", 0.1802, 0.9093, 0.8816], ["N", 0.4474, 0.0776, 0.7205], ["Al", 0.0054, 0.8163, 0.3949], ["N", 0.0267, 0.6722, 0.7005], ["N", 0.2683, 0.2878, 0.3494], ["Al", 0.854, 0.3297, 0.5654], ["N", 0.997, 0.6054, 0.5026], ["N", 0.2381, 0.4347, 0.2559], ["N", 0.5302, 0.1743, 0.2775], ["N", 0.7161, 0.3939, 0.4584], ["N", 0.9887, 0.3921, 0.7039], ["N", 0.0076, 0.8259, 0.2725], ["Al", 0.8952, 0.4379, 0.4621], ["Al", 0.8037, 0.7746, 0.6132], ["Al", 0.9728, 0.2534, 0.6652], ["Si", 0.7426, 0.8965, 0.8525], ["N", 0.2852, 0.4236, 0.4392], ["Si", 0.5864, 0.6244, 0.6845], ["N", 0.1267, 0.2347, 0.6599], ["N", 0.6948, 0.5198, 0.5418], ["Si", 0.1195, 0.7722, 0.2824], ["Al", 0.087, 0.596, 0.3716], ["Al", 0.3247, 0.3144, 0.4794], ["N", 0.6829, 0.9944, 0.5955], ["Al", 0.3068, 0.5398, 0.493], ["N", 0.9312, 0.326, 0.2931], ["N", 0.9982, 0.3527, 0.8714], ["N", 0.5711, 0.7715, 0.8404], ["N", 0.2187, 0.1061, 0.2632], ["N", 0.5687, 0.5798, 0.7492], ["Si", 0.4269, 0.8456, 0.4641], ["Al", 0.0872, 0.33, 0.5514], ["N", 0.677, 0.2569, 0.5523], ["Al", 0.6177, 0.0755, 0.2817], ["N", 0.5975, 0.7873, 0.6903], ["N", 0.47, 0.9257, 0.4061], ["Al", 0.8426, 0.7387, 0.3072], ["N", 0.3113, 0.2957, 0.7368], ["N", 0.7549, 0.2422, 0.7864], ["Si", 0.3737, 0.8997, 0.7438], ["Al", 0.6466, 0.0984, 0.74], ["Al", 0.9046, 0.0869, 0.7569], ["Al", 0.6671, 0.4903, 0.7545], ["Al", 0.9193, 0.0361, 0.361], ["N", 0.3197, 0.8921, 0.4974], ["N", 0.3409, 0.7694, 0.8768], ["N", 0.0309, 0.8688, 0.4641], ["N", 0.4965, 0.7148, 0.2278], ["N", 0.71, 0.7203, 0.4751], ["N", 0.7232, 0.0546, 0.2339], ["N", 0.9675, 0.0795, 0.2901], ["N", 0.5716, 0.8854, 0.5007], ["N", 0.8626, 0.8688, 0.8849], ["N", 0.5261, 0.923, 0.7693], ["N", 0.1682, 0.9589, 0.6536], ["Al", 0.1086, 0.8849, 0.5859], ["Al", 0.3741, 0.5637, 0.5863], ["Al", 0.2706, 0.2855, 0.2768], ["N", 0.7611, 0.4543, 0.2536], ["N", 0.7401, 0.6421, 0.6639], ["N", 0.1745, 0.4984, 0.3608], ["N", 0.6582, 0.745, 0.5736], ["Al", 0.8808, 0.8159, 0.501], ["Si", 0.6243, 0.3511, 0.516], ["Al", 0.3439, 0.0608, 0.2864], ["N", 0.5392, 0.3505, 0.795], ["Al", 0.8894, 0.466, 0.3036], ["N", 0.9439, 0.3256, 0.4987], ["N", 0.7589, 0.3475, 0.8748], ["Al", 0.3972, 0.652, 0.8561], ["N", 0.2798, 0.8766, 0.2931], ["N", 0.4638, 0.0719, 0.8472], ["Al", 0.4066, 0.2011, 0.7577], ["Si", 0.1599, 0.1593, 0.7684], ["N", 0.5709, 0.905, 0.3139], ["N", 0.0055, 0.5239, 0.7879], ["N", 0.0572, 0.2157, 0.7922], ["Al", 0.3627, 0.0869, 0.6519], ["Al", 0.3175, 0.899, 0.367], ["Al", 0.6039, 0.8014, 0.7661], ["N", 0.2438, 0.1386, 0.449], ["N", 0.9718, 0.202, 0.3974], ["N", 0.7693, 0.439, 0.7197], ["N", 0.9037, 0.4501, 0.3828], ["N", 0.2001, 0.5135, 0.5564], ["Al", 0.1192, 0.4665, 0.2927], ["Si", 0.298, 0.3267, 0.6706], ["N", 0.3706, 0.2518, 0.636], ["N", 0.3371, 0.6786, 0.4512], ["Si", 0.8694, 0.5952, 0.5502], ["Al", 0.3418, 0.8596, 0.5715], ["Al", 0.4217, 0.4386, 0.7851], ["Al", 0.6168, 0.2632, 0.8279], ["Si", 0.8723, 0.3899, 0.7487], ["Al", 0.9126, 0.8664, 0.7691], ["Si", 0.6184, 0.6185, 0.5265], ["N", 0.6864, 0.1538, 0.3577], ["Al", 0.1019, 0.0611, 0.4957], ["Al", 0.7464, 0.4889, 0.3961], ["Al", 0.6466, 0.8692, 0.2529], ["Al", 0.5232, 0.9282, 0.8462], ["N", 0.7871, 0.9141, 0.7856], ["Al", 0.1059, 0.5678, 0.7187], ["N", 0.7229, 0.7819, 0.2885], ["Al", 0.619, 0.7737, 0.3428], ["Al", 0.091, 0.5933, 0.565], ["N", 0.7298, 0.9277, 0.3933], ["Al", 0.8872, 0.1618, 0.2603], ["N", 0.0278, 0.6525, 0.8906], ["Al", 0.5457, 0.1993, 0.3571], ["N", 0.9092, 0.5081, 0.5965], ["N", 0.2986, 0.7547, 0.7004], ["N", 0.4058, 0.5283, 0.6567], ["Si", 0.0635, 0.0015, 0.2893], ["N", 0.3157, 0.4846, 0.8268], ["Al", 0.8562, 0.5609, 0.6672], ["N", 0.8914, 0.9599, 0.6302], ["Al", 0.8126, 0.2121, 0.8559], ["N", 0.1481, 0.7676, 0.3972], ["H", 0.4175, 0.7281, 0.2179], ["H", 0.7851, 0.5456, 0.2375], ["H", 0.7713, 0.4016, 0.2236], ["H", 0.2287, 0.437, 0.2168], ["H", 0.8807, 0.915, 0.9198], ["H", 0.0159, 0.3467, 0.9096], ["H", 0.4554, 0.0867, 0.8859], ["H", 0.7402, 0.3632, 0.9117]]}, "definitions": "The barrier for holes is the channel's valence edge less the insulator's, and that for electrons is the insulator's conduction edge less the channel's. By our own rule, the glass's valence edge passes over one filled level for every 20 anions, which in oxides usually puts it 0.2 to 0.7 eV under the highest, and with nitrogen can put it further. Its conduction edge passes over up to as many empty levels that are spread over fewer than ten atoms.", "run_times": ["r²SCAN and HSE06 on the channel in our DFT code, 2 runs (3 to 12 atoms): 24 to 45 s each on 16 vCPUs (AMD EPYC, Intel Xeon).", "melt, quench and vibrations of the glass with PET-MAD, 6 runs (124 atoms): 2,650 to 3,877 s each on 4 vCPUs (AMD EPYC).", "r²SCAN relaxation of the glass in our DFT code, 6 runs (124 atoms): 91 to 128 s each on 16 vCPUs (AMD EPYC, Intel Xeon).", "levels of the glass in our DFT code, once with HSE06 and twice with dielectric-dependent PBE0, 6 runs (124 atoms): 91 to 325 s each on 16 vCPUs (AMD EPYC).", "melt and quench of the film with PET-MAD, 16 runs (176 atoms): 1,138 to 3,242 s each on 4 vCPUs (AMD EPYC, Intel Xeon).", "relaxation of the sheet on the film with PET-MAD and D3, 16 runs (212 atoms): 374 to 795 s each on 4 vCPUs (AMD EPYC, Intel Xeon).", "r²SCAN+rVV10 relaxation of the stack in our DFT code, 16 runs (212 atoms): 62 to 147 s each on 16 vCPUs (AMD EPYC, Intel Xeon)."]}